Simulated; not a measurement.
{"formula": "LiBeN", "space_group": "P2_1/c", "property": "point defect", "of": {"defect": "Mg on Li's site"}, "method": {"name": "r²SCAN supercell at one k-point, searched from several starting structures in PBEsol, corrected for its size, and set against HSE06's band edges", "program": "VASP 6.6.1, with our DFT code for the band edges and the permittivity, and pydefect 0.10.1 for the correction"}, "notes": ["Charges from +1 to −1 were calculated, in a supercell of 96 atoms whose images lie 9.8 Å apart. There, at one mean-value k-point, away from Γ, VASP relaxed eleven defect structures with PBEsol, and then, with r²SCAN, the best at each charge that the defect held. A relaxation stops, often at its first step in the second functional, once it is predicted to gain under 4 meV more in the first or 8 meV in the second, and that gain is counted. One that runs out of steps may have up to 50 meV left. The size correction (after Kumagai and Oba) uses a static permittivity of 7.2 to 10.4 by axis.", "Aligned by the mean electrostatic potential, HSE06's valence-band top lies 0.66 eV below r²SCAN's, and its conduction-band bottom 0.01 eV below r²SCAN's, whose gap is 3.25 eV with the supercell's settings. Unless it is said below, a deep level stays put while those edges move, so its depth changes by that edge's shift.", "The remaining notes are on the crystal's structure and ground state.", "The gap in r²SCAN is typically 20 to 30% too narrow, by our tests."], "caution": "Some of these results are doubtful; see the notes after them.", "structure": {"cell": {"a": 4.518, "b": 4.722, "c": 5.777, "beta": 125.09}, "sites": [["Li", "4e", 0.1763, 0.042, 0.4119], ["Be", "4e", 0.4189, 0.6073, 0.6071], ["N", "4e", 0.3482, 0.6958, 0.3001]], "relaxed_in": "r²SCAN", "starting_structure": "a measured one from the Crystallography Open Database"}, "values": {"host_band_gap_eV": 3.9, "stable_charges": [1, 0], "further_charges_may_be_stable": true, "transition_levels": [{"charges": "+1/0", "above_valence_band_eV": null, "below_conduction_band_eV": null}], "formation_energy_with_fermi_level_at_valence_band_top_eV": {"+1": -1.82, "0": null}, "formation_energy_with_fermi_level_in_mid_gap_eV": 0.13, "growth_for_these_energies": {"favours_the_defect": "most", "chemical_potentials_from_elements_at_0_K_eV": {"Mg": -0.1, "Li": -0.01}, "in_equilibrium_with": ["solid LiMg from the Materials Project", "solid MgBe₂N₂ from the Materials Project"]}}, "ground_state": {"method": "r²SCAN", "program": "our DFT code", "energy_above_hull_meV_per_atom": 0, "magnetic_order": "none"}, "notes_on_the_results": {"notes": ["The level (+1/0) isn't settled: at a charge of 0, the search for a trapped electron found only one that has at most a quarter of its orbital on any one atom, and whose depth this method can't give. Such a carrier can still be a small polaron that one atom shares with its neighbours. By r²SCAN or r²SCAN+rVV10, with the self-interaction taken out, most that we examined had over two thirds of their orbital on seven atoms. Whatever that state's energy, the charges +1 and −1 cross 3.90 eV above the valence-band top and 0.00 eV below the conduction-band bottom, so the donor level is at least that deep. It isn't known whether the defect can turn negative.", "At a charge of +1, it has 4 N at 2.04 to 2.17 Å, 3 Be at 2.37 to 2.57 Å and 2 Li at 2.53 to 2.61 Å, where Li had 4 N at 2.07 to 2.21 Å, 3 Be at 2.29 to 2.52 Å and 2 Li at 2.37 to 2.52 Å.", "These further numbers aren't settled. At a charge of 0 the search for a trapped electron found one that is bound by 0.42 eV, but only 16% of it lies on its leading atom. The distortion that traps the electron costs 1.27 eV, so that its light would peak at 2.21 eV.", "These numbers aren't settled, and are only for information. With the Fermi level at the valence-band top, the formation energy came out at 1.98 eV or less at a charge of 0. A bound isn't a run's energy, but that of the next charge with a weakly bound carrier added.", "With the Fermi level at the valence-band top, the formation energy is 5.97 eV at a charge of −1. By these runs that charge is never stable, and in a larger cell the defect may not keep it.", "N₂ is taken as no richer than at 1000 K and 1 bar, and all else is at 0 K. With the Fermi level less than 1.82 eV above the valence-band top its energy is below zero, so it would form until it had pushed the Fermi level back.", "Only the nearest neighbours are listed, so longer bonds may be left out. HSE06 often makes so wide a gap too narrow, by a few tenths of an eV or, in the widest, by over 2 eV, so levels may lie further from one edge or both than is given, and one just inside the true gap may be missed. The edges' error also passes into the formation energies of charged states, and of those with a shallow or localised carrier.", "The remaining notes are on the crystal's structure and ground state.", "Only estimates put some other structures of this formula higher, so one may still be lower. They rest partly on a stored DFT result in our DFT code's r²SCAN+rVV10, shifted by a fit to the scale of our DFT code's r²SCAN, and partly on structures that a learned potential relaxed, and DFT didn't."], "on_the_method": {"known_error": "Twenty donors' levels were 0.15 eV from measured ones on average, but the seven deeper than 0.1 eV were 0.4 off and the worst 1.4; formation energies were 0.5 eV off for Schottky and Frenkel pairs, nearly all in halides, and a like calculation of neutral oxygen vacancies was 0.8 eV off."}}, "run_times": {"this_property": ["Our DFT code, r²SCAN single point (12 atoms, 90 k-points): 7 s on 4 vCPUs (AMD EPYC).", "Our DFT code, HSE06 single point with band energies (12 atoms, 48 k-points, bands at 1 k-point): 16 s on 16 vCPUs (AMD EPYC).", "Our DFT code, r²SCAN single point with band energies (12 atoms, 180 k-points, bands at 4 k-points): 7 s on 4 vCPUs (AMD EPYC).", "Our DFT code, r²SCAN DFPT Γ-point phonons, permittivity and Born charges with their ground state (12 atoms, 90 k-points, further k-points of its own for the field's response): 19 s on 16 vCPUs (AMD EPYC).", "pydefect, finite-size charge corrections, 13 runs: 2 to 3 s each on 4 vCPUs (AMD EPYC), summing to 31 s.", "Its runs, timed or not, include those on the perfect crystal, and any on an element, but not those behind its hull of competing phases."]}}